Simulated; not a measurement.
{"formula": "Mg2Ir5GeB2", "space_group": "P4/mbm", "property": "vacancy", "of": {"defect": "Mg vacancy", "charge": 0}, "method": {"name": "r²SCAN supercell, relaxed in a fixed cell", "program": "dft", "known_error": "In 25 pure metals the vacancy's energy was 0.3 eV from the measured one on average and up to 1.1 eV off; no alloy or metallic compound was checked, and of magnetic compounds only two oxides, whose O vacancies were 0.3 and 0.9 eV too high."}, "notes": ["It is in a supercell of 80 atoms that repeats every 11.1 Å.", "In the compound the chemical potential of Mg is at most its element's, and wherever it is lower, the vacancy costs less by as much.", "The values leave out spin–orbit coupling."], "structure": {"cell": {"a": 9.407, "c": 2.92}, "sites": [["Mg", "4g", 0.175, 0.675, 0], ["Ir", "2c", 0, 0.5, 0.5], ["Ir", "8j", 0.0727, 0.213, 0.5], ["Ge", "2a", 0, 0, 0], ["B", "4g", 0.375, 0.875, 0]], "relaxed_in": "r²SCAN", "starting_structure": "a calculated one from the Materials Project"}, "values": {"formation_energy_with_its_atom_put_in_its_element_eV": 2.55, "the_same_with_no_atom_moved_eV": 2.73, "element_as": "hcp Mg (space group P6_3/mmc)", "change_of_net_moment_muB": 0.0}, "ground_state": {"method": "r²SCAN", "program": "dft", "energy_above_hull_meV_per_atom": 0, "magnetic_order": "none"}, "notes_on_the_results": {"notes": ["Relaxing moves the nearest atoms: 3 B by 0.04 Å inwards on average; 10 Ir by 0.01 Å outwards on average; 2 Mg by 0.15 Å inwards.", "A learned potential (PET-OMat) gave DFT its first guess. It also pushed the atoms around this vacancy to look for other minima, and the lowest that it reached in that way led DFT to a higher form. Also relaxed: the same site from a pushed guess, 0.21 eV higher (its largest move is B's 0.96 Å). That comparison is only on the relaxation's coarser k-points."]}, "run_times": {"this_property": ["The learned potential PET-OMat, relaxations of a supercell with a vacancy (79 atoms, 1 defect position): 41 s on 16 vCPUs (AMD EPYC).", "r²SCAN relaxation in a fixed cell, 3 runs (3×3×3 k-mesh): from 74 s (80 atoms, 4 steps) to 2.5 min (79 atoms, 5 steps) on 16 vCPUs (Intel Xeon), summing to 5.1 min.", "r²SCAN single point, 7 runs: from 26 s (20 atoms, 576 k-points) to 4.1 min (79 atoms, 3×3×3 k-mesh, spin-polarised) on 16 vCPUs (Intel Xeon), summing to 16 min.", "r²SCAN single point (20 atoms, 108 k-points): 21 s on 4 vCPUs (Intel Xeon).", "Together these used 5.9 vCPU-hours.", "Its runs, timed or not, include those on the perfect crystal, but not any shared ones behind its element's energy."]}}